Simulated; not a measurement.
{"material": "amorphous SiO₂/largely crystalline HfO₂ with an oxide layer of 50% Po and 50% Y, at 3.6×10¹⁴ cations/cm²", "family": "thinner and thicker dipole layers between amorphous silica and largely crystalline hafnia", "design": {"dopant": "Y", "codopant": "Po", "share": 50, "cations": 4}, "added_cations_1e14_per_cm2": {"Po": 1.81, "Y": 1.81}, "method": "Learned potentials made this structure. NEP89 quenched the two films, and PET-MAD relaxed them, and then, with every mass set to 25 u, melted the middle of the stack at 5000 K, held it at 3200 K for 4.5 ps, cooled it to 1400 K in 9 ps and then to 100 K, and relaxed it. r²SCAN at 500 eV (PAW, Γ point, dipole correction) then relaxed it for up to 12 steps, towards 0.12 eV/Å. Atoms tagged 0 stayed where the potentials put them, and those tagged 2 moved as one body. The undoped stacks' and crystalline oxides' values were calculated beforehand in the DFT code, with the same PAW files. A threshold shift is the vacuum step of a blank, which is the same stack with a layer of HfO₂, less this stack's. The blank's layer has as many cations as this one. What HSE06 adds to the blank is taken from a blank with eight. No cell was tested for whether bonds still join the silica to the hafnia.", "check_against_measurements": "At this dose the method failed its check. With La, Al and Y, mean shifts from the blank were 0.165 V off, where predicting no shift gives 0.166, though the three came out in the measured order. From the stack with no layer, which wasn't the check's zero, they were 0.05 V off. The measured values were interpolated or scaled from other doses, and the other elements and quantities are unchecked at this one. No measured shift was compared for Po. Measured with Y alone, in other stacks: −0.14 V for 0.1 nm of its oxide, and −0.22 V for 0.7 nm (Zheng et al., IEEE Transactions on Electron Devices, 2022).", "limits": "There is no silicon channel, gate metal or fixed charge, and the layer was put at the interface by hand. The potentials have no explicit long-range electrostatics. PET-MAD's energies favour large dipoles more than r²SCAN's do, so it probably exaggerates differences between layers. The slab's free faces can set its gap. The melt's height is fixed by an assumed volume for each oxide, which the added thickness mostly repeats.", "note": "This is one small glass. Its step scatters from glass to glass by 0.6 to 1.2 V, depending on the layer, so only the mean of many is a prediction. A state's shares are as the DFT code divides it among the atoms, and another division would give other shares.", "zero_of_the_shifts": "The blank only adds HfO₂ to HfO₂, which should shift nothing, yet its vacuum step lies 0.21 ± 0.05 V from that of the stack with no layer, for an unknown cause. So the zero of these shifts is unsure by about that much, and those from the blank were mostly more negative than the measured ones.", "threshold_shift_of_all_cells_V": {"mean": -0.517, "standard_error": 0.073, "cells": 127, "mean_from_the_stack_with_no_layer": -0.297}, "r2SCAN": {"vacuum_step_hafnia_less_silica_eV": -1.03, "slab_gap_eV": 3.394, "highest_filled_state_shares": {"Si": 0.0, "O": 0.95, "Hf": 0.05, "Y": 0.0, "Po": 0.0}, "lowest_empty_state_shares": {"Si": 0.01, "O": 0.41, "Hf": 0.08, "Y": 0.01, "Po": 0.49}, "threshold_shift_V": -0.371, "largest_force_left_eV_per_angstrom": 0.082, "dopants": {"Po": {"effective_coordination_number": 3.39, "oxygen_bond_angstrom": 2.031, "share_of_its_oxygens_on_Si": 0.71, "share_of_its_oxygens_on_Hf": 0.14}, "Y": {"effective_coordination_number": 5.14, "oxygen_bond_angstrom": 2.255, "share_of_its_oxygens_on_Si": 0.42, "share_of_its_oxygens_on_Hf": 0.58}}, "Si_O_Si_bridges": 39, "oxygens_on_one_Si": 18, "O_O_bonds": 0}, "structure_from_the_learned_potentials": {"cell_angstrom": [10.5, 10.5, 28.0], "elements": "Si O O Si Si Si Si O O Si Si O Si O O O O O O Si O O Si O O O O Si O Si O Si O O O O O O Si O O O Si O Si O Si Si O Si O Si Si O O Si O O O O O O O Si O Si O O O O O O O O O Hf Hf Hf O O O Hf O Hf O Hf O Hf Hf Hf O O O Hf O O Hf Hf O O Hf Hf O O O Hf O O Hf O O Hf O O O O O Hf Hf O O Hf O O Hf O O Hf Hf O O O O O O O O O O O Hf O O O O O O O Y Po Po O O O Y", "tags": "00011000001101010111011001100101111101110100111110001101111001001010101012121222221222212211211211212121112211121121212211221222211121121121112211111111111", "positions_angstrom": [[0.76, 0.581, 5.891], [4.452, 4.374, 8.057], [8.65, 3.185, 6.78], [6.284, 5.184, 14.063], [10.272, 5.271, 10.171], [4.683, 7.5, 6.59], [5.706, 1.906, 5.983], [0.191, 9.733, 6.597], [2.17, 0.05, 5.238], [8.631, 1.666, 6.191], [8.368, 4.51, 12.382], [4.691, 7.956, 10.385], [9.533, 9.768, 7.74], [9.066, 6.626, 17.142], [4.379, 6.017, 5.977], [7.169, 9.082, 11.012], [1.183, 1.844, 6.816], [2.505, 1.856, 12.213], [3.297, 3.603, 14.659], [6.206, 2.776, 12.484], [5.341, 3.475, 5.718], [5.724, 9.963, 9.054], [1.54, 0.812, 13.245], [3.704, 10.429, 7.493], [3.813, 7.754, 7.946], [9.852, 8.707, 15.17], [10.481, 6.779, 9.516], [9.352, 4.511, 7.384], [2.787, 3.875, 6.08], [2.324, 4.429, 15.679], [4.206, 8.718, 5.6], [8.577, 9.695, 14.869], [10.329, 9.579, 9.168], [8.908, 0.764, 14.839], [7.316, 9.286, 15.794], [1.457, 1.364, 14.816], [7.197, 1.58, 5.44], [9.091, 3.709, 13.579], [3.258, 4.337, 9.209], [5.437, 6.401, 14.586], [8.646, 0.603, 7.433], [3.601, 3.627, 10.667], [1.56, 3.396, 7.027], [2.054, 3.38, 8.573], [3.419, 7.48, 9.49], [1.036, 4.718, 10.975], [0.449, 8.263, 9.997], [3.692, 2.031, 11.093], [2.071, 8.299, 9.917], [7.62, 7.162, 7.739], [9.89, 1.242, 5.197], [4.726, 0.668, 8.523], [6.141, 8.59, 9.903], [5.168, 1.834, 11.718], [8.622, 8.436, 7.736], [3.856, 6.698, 14.853], [6.914, 7.273, 9.207], [3.763, 1.215, 9.709], [7.384, 3.423, 11.597], [9.582, 4.357, 8.98], [0.354, 4.46, 6.748], [3.062, 6.391, 13.504], [4.675, 0.869, 5.263], [4.265, 4.461, 6.432], [10.285, 8.536, 11.468], [3.661, 10.243, 5.868], [3.073, 5.89, 9.625], [8.454, 5.859, 7.155], [9.133, 5.389, 11.311], [5.608, 1.663, 7.6], [7.441, 5.676, 13.077], [6.298, 7.531, 6.852], [4.424, 0.96, 14.785], [6.557, 1.54, 22.8], [7.567, 4.464, 18.509], [5.119, 1.538, 21.274], [6.096, 8.778, 17.248], [10.374, 5.034, 21.27], [6.231, 10.287, 20.988], [9.002, 5.033, 22.738], [3.705, 6.794, 20.795], [10.369, 1.538, 21.271], [1.096, 7.024, 16.272], [5.116, 8.54, 21.28], [3.703, 10.292, 20.792], [7.704, 10.287, 22.372], [8.963, 3.278, 20.787], [4.051, 6.643, 18.674], [7.707, 6.786, 22.373], [7.708, 3.283, 22.37], [3.331, 5.719, 16.113], [1.093, 4.838, 14.681], [3.746, 8.544, 22.752], [8.329, 2.599, 15.142], [6.734, 2.103, 16.45], [8.957, 6.788, 20.788], [3.334, 10.102, 18.592], [9.016, 10.293, 18.693], [1.305, 8.539, 22.799], [10.102, 5.068, 19.164], [2.454, 6.788, 22.377], [6.245, 2.846, 18.274], [6.24, 3.287, 20.979], [10.339, 1.588, 19.16], [2.364, 9.936, 13.445], [3.227, 3.39, 18.655], [0.99, 3.286, 20.979], [6.563, 5.034, 22.8], [9.286, 3.249, 18.65], [4.675, 10.173, 17.144], [6.823, 4.266, 15.264], [2.456, 3.286, 22.374], [8.198, 9.296, 13.326], [2.106, 10.212, 16.852], [0.983, 6.788, 20.986], [2.614, 8.14, 18.524], [0.981, 10.289, 20.986], [7.889, 6.497, 18.665], [2.452, 10.289, 22.376], [8.998, 8.538, 22.743], [4.941, 8.584, 19.166], [3.239, 10.011, 15.238], [3.747, 1.539, 22.749], [3.712, 3.285, 20.791], [5.126, 2.676, 15.226], [6.232, 6.789, 20.989], [1.31, 5.036, 22.8], [10.368, 8.539, 21.272], [5.123, 5.036, 21.276], [7.633, 8.741, 18.529], [2.485, 5.35, 18.756], [10.226, 8.651, 19.208], [8.954, 10.289, 20.786], [4.946, 4.794, 19.191], [4.901, 1.708, 19.208], [6.558, 8.537, 22.803], [2.374, 1.523, 18.497], [7.822, 1.668, 18.764], [1.305, 1.542, 22.801], [9.673, 2.897, 16.685], [0.954, 1.418, 16.853], [4.53, 3.237, 17.105], [3.751, 5.037, 22.745], [8.997, 1.533, 22.745], [9.982, 0.127, 17.078], [5.356, 4.049, 13.192], [0.129, 0.718, 12.507], [1.856, 3.512, 16.946], [2.281, 4.552, 12.727], [10.008, 6.668, 15.24], [8.944, 10.095, 11.66], [4.012, 8.177, 15.505], [6.733, 2.026, 13.794], [6.048, 6.782, 17.708], [0.809, 6.894, 18.415]]}, "structure_after_r2SCAN": {"cell_angstrom": [10.5, 10.5, 28.0], "elements": "Si O O Si Si Si Si O O Si Si O Si O O O O O O Si O O Si O O O O Si O Si O Si O O O O O O Si O O O Si O Si O Si Si O Si O Si Si O O Si O O O O O O O Si O Si O O O O O O O O O Hf Hf Hf O O O Hf O Hf O Hf O Hf Hf Hf O O O Hf O O Hf Hf O O Hf Hf O O O Hf O O Hf O O Hf O O O O O Hf Hf O O Hf O O Hf O O Hf Hf O O O O O O O O O O O Hf O O O O O O O Y Po Po O O O Y", "tags": "00011000001101010111011001100101111101110100111110001101111001001010101012121222221222212211211211212121112211121121212211221222211121121121112211111111111", "positions_angstrom": [[0.76, 0.581, 5.891], [4.452, 4.374, 8.057], [8.65, 3.185, 6.78], [6.287, 5.333, 13.973], [10.293, 5.312, 10.128], [4.683, 7.5, 6.59], [5.706, 1.906, 5.983], [0.191, 9.733, 6.597], [2.17, 0.05, 5.238], [8.631, 1.666, 6.191], [8.381, 4.658, 12.328], [4.713, 7.968, 10.386], [9.533, 9.768, 7.74], [9.024, 6.696, 17.029], [4.379, 6.017, 5.977], [7.232, 9.145, 10.926], [1.183, 1.844, 6.816], [2.553, 1.872, 12.189], [3.326, 3.756, 14.578], [6.223, 2.932, 12.412], [5.341, 3.475, 5.718], [5.714, 9.956, 9.029], [1.576, 0.843, 13.196], [3.704, 10.429, 7.493], [3.813, 7.754, 7.946], [9.833, 8.839, 15.11], [10.53, 6.798, 9.434], [9.352, 4.511, 7.384], [2.787, 3.875, 6.08], [2.32, 4.546, 15.601], [4.206, 8.718, 5.6], [8.563, 9.837, 14.81], [10.334, 9.589, 9.161], [8.903, 0.906, 14.728], [7.284, 9.44, 15.719], [1.476, 1.41, 14.757], [7.197, 1.58, 5.44], [9.098, 3.861, 13.528], [3.251, 4.358, 9.199], [5.432, 6.538, 14.508], [8.646, 0.603, 7.433], [3.61, 3.66, 10.643], [1.56, 3.396, 7.027], [2.054, 3.38, 8.573], [3.438, 7.501, 9.494], [1.058, 4.756, 10.921], [0.47, 8.273, 9.977], [3.719, 2.071, 11.076], [2.093, 8.324, 9.915], [7.62, 7.162, 7.739], [9.89, 1.242, 5.197], [4.726, 0.668, 8.523], [6.162, 8.601, 9.889], [5.221, 1.948, 11.654], [8.622, 8.436, 7.736], [3.865, 6.839, 14.833], [6.915, 7.266, 9.203], [3.776, 1.23, 9.705], [7.406, 3.576, 11.53], [9.582, 4.357, 8.98], [0.354, 4.46, 6.748], [3.043, 6.584, 13.49], [4.675, 0.869, 5.263], [4.265, 4.461, 6.432], [10.293, 8.51, 11.444], [3.661, 10.243, 5.868], [3.088, 5.912, 9.632], [8.454, 5.859, 7.155], [9.176, 5.523, 11.269], [5.608, 1.663, 7.6], [7.458, 5.837, 13.006], [6.298, 7.531, 6.852], [4.416, 1.093, 14.722], [6.482, 1.622, 22.707], [7.524, 4.577, 18.436], [5.044, 1.621, 21.182], [6.01, 8.86, 17.111], [10.3, 5.117, 21.177], [6.156, 10.37, 20.895], [8.927, 5.116, 22.646], [3.63, 6.877, 20.702], [10.294, 1.621, 21.178], [1.084, 7.144, 16.194], [5.042, 8.623, 21.187], [3.628, 10.374, 20.699], [7.629, 10.37, 22.279], [8.888, 3.361, 20.694], [4.0, 6.728, 18.568], [7.632, 6.869, 22.28], [7.633, 3.366, 22.277], [3.337, 5.835, 16.068], [1.111, 4.955, 14.586], [3.671, 8.626, 22.659], [8.324, 2.738, 15.083], [6.739, 2.273, 16.374], [8.882, 6.871, 20.695], [3.301, 10.199, 18.524], [8.944, 10.373, 18.594], [1.23, 8.622, 22.706], [10.069, 5.149, 19.071], [2.379, 6.871, 22.284], [6.2, 2.964, 18.221], [6.165, 3.37, 20.886], [10.279, 1.674, 19.057], [2.41, 9.972, 13.411], [3.18, 3.475, 18.57], [0.916, 3.369, 20.886], [6.488, 5.117, 22.707], [9.233, 3.348, 18.57], [4.648, 10.316, 17.08], [6.826, 4.419, 15.17], [2.381, 3.369, 22.281], [8.187, 9.395, 13.273], [2.075, 10.296, 16.797], [0.908, 6.871, 20.893], [2.573, 8.227, 18.447], [0.906, 10.372, 20.893], [7.832, 6.612, 18.561], [2.377, 10.372, 22.283], [8.923, 8.621, 22.65], [4.899, 8.674, 19.057], [3.251, 10.14, 15.211], [3.672, 1.622, 22.656], [3.638, 3.368, 20.698], [5.121, 2.803, 15.161], [6.157, 6.872, 20.896], [1.236, 5.118, 22.707], [10.293, 8.622, 21.179], [5.048, 5.118, 21.183], [7.563, 8.83, 18.391], [2.443, 5.438, 18.66], [10.145, 8.726, 19.108], [8.879, 10.372, 20.693], [4.896, 4.871, 19.094], [4.842, 1.802, 19.121], [6.483, 8.62, 22.71], [2.319, 1.616, 18.43], [7.764, 1.765, 18.686], [1.23, 1.624, 22.708], [9.668, 3.006, 16.612], [0.913, 1.498, 16.803], [4.5, 3.319, 17.031], [3.676, 5.12, 22.652], [8.922, 1.616, 22.652], [9.918, 0.221, 16.984], [5.366, 4.218, 13.077], [0.185, 0.721, 12.418], [1.846, 3.606, 16.845], [2.334, 4.728, 12.675], [10.0, 6.828, 15.174], [9.0, 10.099, 11.623], [4.07, 8.298, 15.54], [6.729, 2.187, 13.73], [6.003, 6.864, 17.61], [0.767, 6.98, 18.333]]}, "run_times": ["melt and quench of 2 cells with the learned potential PET-MAD, 64 runs (155 atoms): 2,011 to 4,575 s each on 4 vCPUs (AMD EPYC, Intel Xeon).", "r²SCAN relaxation, 128 runs (155 atoms): 317 to 1,698 s each on 16 vCPUs (AMD EPYC, Intel Xeon).", "HSE06 single point, 4 runs (155 atoms): 602 to 861 s each on 16 vCPUs (AMD EPYC)."]}